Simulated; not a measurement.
{"material": "Si₀.₁₅₆₂₅Ge₀.₈₄₃₇₅/Si₀.₉₀₆₂₅Sn₀.₀₉₃₇₅ on Ge(001)", "family": "junctions of silicon, germanium and tin", "design": {"substrate": "Ge", "face": "001", "first": "Si0.15625Ge0.84375", "second": "Si0.90625Sn0.09375"}, "junction": "Si₀.₁₅₆₂₅Ge₀.₈₄₃₇₅/Si₀.₉₀₆₂₅Sn₀.₀₉₃₇₅ on Ge(001)", "substrate": "Ge", "face": "001", "method": "VASP 6.6.1, with our DFT code for larger cells. Each layer is strained to the substrate's lattice and relaxed in r²SCAN+rVV10. Its band edges are HSE06's, plus the shift that spin–orbit coupling gives the valence edge in r²SCAN. A superlattice of the two, relaxed in r²SCAN, lines them up. An alloy's conduction edge is the centre of its lowest unfolded valley. An alloy's valence edge comes from the centre of its cell's three top levels, split again by the standard three-band formula, with its parents' calculated splitting under this strain and the cell's own strength of spin–orbit coupling. For both layers, our DFT code then relaxed the small cell and several random ones of 256 atoms in r²SCAN+rVV10, under the same strain, and calculated their levels in HSE06. The random cells' mean edges take the place of the small cell's. They are lined up with that cell by the mean potential at their atoms. The two programs' energies are matched at the small cell's highest filled and lowest empty levels, and our DFT code's unfolded weights are scaled to match VASP's in the small cell. The superlattice, the spin–orbit shift and the structures that are shown are the small cell's. In each random cell, the top levels that the strain leaves within 0.1 eV of the highest are averaged and split again, and a valley's centre leaves out levels over 1 eV above its median.", "check_against_measurements": {"summary": "Against 19 measured junctions on (001), the barrier for holes missed by 0.10 eV on average, which passed narrowly. Most were measured by only one laboratory each, 17 have pure silicon as one side, and only three differ in tin, by up to 10%. The four barriers for electrons all join silicon to alloys with at most 35% germanium, so those in germanium-rich or tin alloys are unchecked, as are junctions of germanium with its tin alloys, the (110) face and the gaps.", "properties": {"barrier for holes": {"bar": "met", "least_change_taken_as_resolved": "0.2 eV"}, "barrier for electrons": {"bar": "missed, with only four measured junctions against the six needed, though those were 0.05 eV off on average", "least_change_taken_as_resolved": "0.2 eV"}}}, "limits": "The atoms are at rest and the interfaces abrupt. Each layer is taken as coherent and uniform, whether or not it could be grown so. This method's gaps are mostly too small, by up to about 0.3 eV in cubic III–V compounds, 0.5 in cubic II–VI ones and 0.9 in ZnO, so it can close a narrow gap that is really open. The random cells' standard errors are only from the scatter between them, and their edges aren't known to have converged with their size. A widely spread valley's centre is only a rough stand-in for a band edge, since real states lie below it. It depends a little on how the two programs' energies are matched, and on how far up its levels are counted. Alloys of very unlike anions can have partly localised states above their valence edge. The check against measurements was made without the larger cells, so it doesn't test that step.", "definition": "A barrier is the step in energy that a carrier meets in passing from the first layer into the second, as the mean of the superlattice's two interfaces. For electrons it is the second layer's conduction edge less the first's, and for holes the first layer's valence edge less the second's.", "barriers_eV": {"HSE06": {"electrons": -0.582, "holes": 0.336}, "HSE06 with spin–orbit coupling": {"electrons": -0.582, "holes": 0.383}}, "alignment_as_calculated": "of type II, with electrons in the second layer and holes in the first, whose edges lie 0.28 eV apart", "first_layer": {"material": "Si0.15625Ge0.84375", "cell": "one special quasirandom structure of 32 atoms, and 4 random cells of 256 for its edges", "unstrained_a_by_Vegards_law_A": 5.616, "mean_strain_in_plane_percent": 0.61, "strain_along_growth_axis_percent": -0.6, "mean_tensile_stress_in_plane_GPa": 1.0, "mean_bond_lengths_A": {"Ge–Ge": 2.449, "Si–Ge": 2.409, "Si–Si": 2.371}, "band_gap_eV": {"HSE06": 0.923, "HSE06 with spin–orbit coupling": 0.861}, "standard_errors_of_the_random_cells_mean_eV": {"valence_edge": 0.001, "conduction_edge": 0.001, "gap": 0.002}, "HSE06_valleys_above_conduction_edge_eV": {"L": [0.0, 0.0, 0.0, 0.0], "Δ": [0.1, 0.1, 0.01], "X": [0.27, 0.27, 0.19], "Γ": [0.33]}, "splitting_of_top_two_valence_bands_from_its_parents_under_this_strain_eV": 0.058, "small_cells_own_highest_level_above_the_valence_edge_eV": 0.004, "structure_before_relaxing": {"cell_A": [[7.99, 0.0, 0.0], [0.0, 7.99, 0.0], [0.0, 0.0, 11.168]], "symbols": ["Si", "Ge", "Ge", "Ge", "Si", "Ge", "Ge", "Ge", "Ge", "Ge", "Ge", "Ge", "Si", "Ge", "Ge", "Ge", "Ge", "Ge", "Si", "Si", "Ge", "Ge", "Ge", "Ge", "Ge", "Ge", "Ge", "Ge", "Ge", "Ge", "Ge", "Ge"], "positions_A": [[0.0, 0.0, 0.698], [1.998, 0.0, 2.094], [1.998, 1.998, 3.49], [0.0, 1.998, 4.886], [0.0, 0.0, 6.282], [1.998, 0.0, 7.678], [1.998, 1.998, 9.074], [0.0, 1.998, 10.47], [0.0, 3.995, 0.698], [1.998, 3.995, 2.094], [1.998, 5.993, 3.49], [0.0, 5.993, 4.886], [0.0, 3.995, 6.282], [1.998, 3.995, 7.678], [1.998, 5.993, 9.074], [0.0, 5.993, 10.47], [3.995, 0.0, 0.698], [5.993, 0.0, 2.094], [5.993, 1.998, 3.49], [3.995, 1.998, 4.886], [3.995, 0.0, 6.282], [5.993, 0.0, 7.678], [5.993, 1.998, 9.074], [3.995, 1.998, 10.47], [3.995, 3.995, 0.698], [5.993, 3.995, 2.094], [5.993, 5.993, 3.49], [3.995, 5.993, 4.886], [3.995, 3.995, 6.282], [5.993, 3.995, 7.678], [5.993, 5.993, 9.074], [3.995, 5.993, 10.47]]}, "structure_after_relaxing": {"cell_A": [[7.99, 0.0, 0.0], [0.0, 7.99, 0.0], [0.0, 0.0, 11.165]], "symbols": ["Si", "Ge", "Ge", "Ge", "Si", "Ge", "Ge", "Ge", "Ge", "Ge", "Ge", "Ge", "Si", "Ge", "Ge", "Ge", "Ge", "Ge", "Si", "Si", "Ge", "Ge", "Ge", "Ge", "Ge", "Ge", "Ge", "Ge", "Ge", "Ge", "Ge", "Ge"], "positions_A": [[-0.005, 0.009, 0.712], [1.97, 0.006, 2.082], [2.013, 1.993, 3.518], [-0.028, 1.998, 4.908], [-0.004, 0.005, 6.274], [1.973, 0.009, 7.64], [1.983, 1.993, 9.065], [-0.0, 1.969, 10.492], [-0.005, 3.986, 0.712], [1.997, 3.99, 2.106], [1.984, 5.998, 3.495], [-0.001, 5.993, 4.932], [-0.004, 3.99, 6.275], [1.969, 3.986, 7.647], [1.987, 5.997, 9.059], [-0.005, 6.021, 10.498], [4.0, 0.004, 0.703], [6.02, 0.032, 2.107], [5.979, 1.993, 3.517], [4.022, 1.993, 4.856], [4.001, 0.032, 6.251], [6.018, 0.004, 7.647], [6.007, 1.993, 9.065], [3.995, 1.997, 10.453], [3.999, 3.991, 0.703], [5.992, 3.963, 2.129], [6.006, 5.997, 3.495], [3.996, 5.997, 4.877], [4.0, 3.963, 6.251], [6.022, 3.991, 7.654], [6.003, 5.997, 9.059], [3.999, 5.993, 10.459]]}}, "second_layer": {"material": "Si0.90625Sn0.09375", "cell": "one special quasirandom structure of 32 atoms, and 4 random cells of 256 for its edges", "unstrained_a_by_Vegards_law_A": 5.535, "mean_strain_in_plane_percent": 2.08, "strain_along_growth_axis_percent": -1.71, "mean_tensile_stress_in_plane_GPa": 3.4, "mean_bond_lengths_A": {"Si–Si": 2.389, "Si–Sn": 2.546, "Sn–Sn": 2.707}, "band_gap_eV": {"HSE06": 0.678, "HSE06 with spin–orbit coupling": 0.662}, "standard_errors_of_the_random_cells_mean_eV": {"valence_edge": 0.007, "conduction_edge": 0.001, "gap": 0.007}, "HSE06_valleys_above_conduction_edge_eV": {"Δ": [0.33, 0.33, 0.0], "X": [0.44, 0.44, 0.16], "L": [0.89, 0.89, 0.89, 0.89], "Γ": [2.02]}, "splitting_of_top_two_valence_bands_from_its_parents_under_this_strain_eV": 0.226, "small_cells_own_highest_level_above_the_valence_edge_eV": 0.004, "structure_before_relaxing": {"cell_A": [[7.99, 0.0, 0.0], [0.0, 7.99, 0.0], [0.0, 0.0, 10.858]], "symbols": ["Si", "Si", "Si", "Si", "Si", "Si", "Si", "Si", "Si", "Si", "Si", "Si", "Si", "Si", "Si", "Si", "Si", "Si", "Si", "Si", "Si", "Si", "Sn", "Si", "Si", "Si", "Si", "Si", "Si", "Sn", "Si", "Sn"], "positions_A": [[0.0, 0.0, 0.679], [1.998, 0.0, 2.036], [1.998, 1.998, 3.393], [0.0, 1.998, 4.75], [0.0, 0.0, 6.108], [1.998, 0.0, 7.465], [1.998, 1.998, 8.822], [0.0, 1.998, 10.179], [0.0, 3.995, 0.679], [1.998, 3.995, 2.036], [1.998, 5.993, 3.393], [0.0, 5.993, 4.75], [0.0, 3.995, 6.108], [1.998, 3.995, 7.465], [1.998, 5.993, 8.822], [0.0, 5.993, 10.179], [3.995, 0.0, 0.679], [5.993, 0.0, 2.036], [5.993, 1.998, 3.393], [3.995, 1.998, 4.75], [3.995, 0.0, 6.108], [5.993, 0.0, 7.465], [5.993, 1.998, 8.822], [3.995, 1.998, 10.179], [3.995, 3.995, 0.679], [5.993, 3.995, 2.036], [5.993, 5.993, 3.393], [3.995, 5.993, 4.75], [3.995, 3.995, 6.108], [5.993, 3.995, 7.465], [5.993, 5.993, 8.822], [3.995, 5.993, 10.179]]}, "structure_after_relaxing": {"cell_A": [[7.99, 0.0, 0.0], [0.0, 7.99, 0.0], [0.0, 0.0, 10.881]], "symbols": ["Si", "Si", "Si", "Si", "Si", "Si", "Si", "Si", "Si", "Si", "Si", "Si", "Si", "Si", "Si", "Si", "Si", "Si", "Si", "Si", "Si", "Si", "Sn", "Si", "Si", "Si", "Si", "Si", "Si", "Sn", "Si", "Sn"], "positions_A": [[0.044, -0.006, 0.734], [1.983, -0.002, 2.097], [1.979, 1.977, 3.401], [0.02, 1.978, 4.728], [0.022, -0.001, 6.062], [1.977, 0.01, 7.453], [1.989, 1.993, 8.848], [0.131, 1.988, 10.323], [0.022, 4.013, 0.709], [1.982, 3.997, 2.095], [1.997, 6.01, 3.376], [0.038, 6.003, 4.704], [0.132, 3.986, 5.971], [1.972, 3.979, 7.447], [1.885, 5.992, 8.74], [0.032, 6.02, 10.222], [3.959, 0.096, 0.83], [6.01, 0.021, 2.073], [6.011, 1.998, 3.428], [3.973, 1.978, 4.735], [3.976, -0.025, 6.092], [6.016, -0.083, 7.354], [5.986, 1.889, 8.948], [3.852, 1.984, 10.332], [3.974, 3.904, 0.803], [6.008, 3.973, 2.068], [5.991, 5.989, 3.398], [3.955, 6.002, 4.709], [3.857, 4.005, 6.003], [6.008, 4.082, 7.36], [6.122, 6.118, 8.836], [3.981, 6.013, 10.218]]}}, "superlattice_before_relaxing": {"cell_A": [[7.99, 0.0, 0.0], [0.0, 7.99, 0.0], [0.0, 0.0, 33.069]], "symbols": ["Si", "Ge", "Ge", "Ge", "Si", "Ge", "Ge", "Ge", "Ge", "Ge", "Ge", "Ge", "Si", "Ge", "Ge", "Ge", "Ge", "Ge", "Si", "Si", "Ge", "Ge", "Ge", "Ge", "Ge", "Ge", "Ge", "Ge", "Ge", "Ge", "Ge", "Ge", "Si", "Ge", "Ge", "Ge", "Ge", "Ge", "Ge", "Ge", "Ge", "Ge", "Si", "Si", "Ge", "Ge", "Ge", "Ge", "Si", "Si", "Si", "Si", "Si", "Si", "Si", "Si", "Si", "Si", "Si", "Si", "Si", "Si", "Si", "Si", "Si", "Si", "Si", "Si", "Si", "Si", "Sn", "Si", "Si", "Si", "Si", "Si", "Si", "Sn", "Si", "Sn", "Si", "Si", "Si", "Si", "Si", "Si", "Si", "Si", "Si", "Si", "Si", "Si", "Si", "Si", "Si", "Si"], "positions_A": [[7.985, 0.009, 0.712], [1.97, 0.006, 2.082], [2.013, 1.993, 3.518], [7.963, 1.998, 4.908], [7.986, 0.005, 6.274], [1.973, 0.009, 7.64], [1.983, 1.993, 9.065], [7.99, 1.969, 10.492], [7.985, 3.986, 0.712], [1.997, 3.99, 2.106], [1.984, 5.998, 3.495], [7.989, 5.993, 4.932], [7.986, 3.99, 6.275], [1.969, 3.986, 7.647], [1.987, 5.997, 9.059], [7.986, 6.021, 10.498], [4.0, 0.004, 0.703], [6.02, 0.032, 2.107], [5.979, 1.993, 3.517], [4.022, 1.993, 4.856], [4.001, 0.032, 6.251], [6.018, 0.004, 7.647], [6.007, 1.993, 9.065], [3.995, 1.997, 10.453], [3.999, 3.991, 0.703], [5.992, 3.963, 2.129], [6.006, 5.997, 3.495], [3.996, 5.997, 4.877], [4.0, 3.963, 6.251], [6.022, 3.991, 7.654], [6.003, 5.997, 9.059], [3.999, 5.993, 10.459], [7.985, 0.009, 11.877], [1.97, 0.006, 13.247], [2.013, 1.993, 14.683], [7.963, 1.998, 16.073], [7.985, 3.986, 11.876], [1.997, 3.99, 13.271], [1.984, 5.998, 14.659], [7.989, 5.993, 16.097], [4.0, 0.004, 11.868], [6.02, 0.032, 13.271], [5.979, 1.993, 14.682], [4.022, 1.993, 16.021], [3.999, 3.991, 11.868], [5.992, 3.963, 13.294], [6.006, 5.997, 14.66], [3.996, 5.997, 16.042], [0.044, 7.984, 17.481], [1.983, 7.989, 18.844], [1.979, 1.977, 20.148], [0.02, 1.978, 21.475], [0.022, 7.989, 22.809], [1.977, 0.01, 24.2], [1.989, 1.993, 25.595], [0.131, 1.988, 27.07], [0.022, 4.013, 17.456], [1.982, 3.997, 18.842], [1.997, 6.01, 20.123], [0.038, 6.003, 21.452], [0.132, 3.986, 22.718], [1.972, 3.979, 24.194], [1.885, 5.992, 25.487], [0.032, 6.02, 26.969], [3.959, 0.096, 17.578], [6.01, 0.021, 18.82], [6.011, 1.998, 20.175], [3.973, 1.978, 21.482], [3.976, 7.965, 22.839], [6.016, 7.907, 24.102], [5.986, 1.889, 25.695], [3.852, 1.984, 27.079], [3.974, 3.904, 17.551], [6.008, 3.973, 18.815], [5.991, 5.989, 20.145], [3.955, 6.002, 21.456], [3.857, 4.005, 22.75], [6.008, 4.082, 24.108], [6.122, 6.118, 25.583], [3.981, 6.013, 26.966], [0.044, 7.984, 28.362], [1.983, 7.989, 29.725], [1.979, 1.977, 31.029], [0.02, 1.978, 32.356], [0.022, 4.013, 28.337], [1.982, 3.997, 29.723], [1.997, 6.01, 31.004], [0.038, 6.003, 32.333], [3.959, 0.096, 28.459], [6.01, 0.021, 29.701], [6.011, 1.998, 31.056], [3.973, 1.978, 32.363], [3.974, 3.904, 28.432], [6.008, 3.973, 29.696], [5.991, 5.989, 31.026], [3.955, 6.002, 32.337]]}, "superlattice_after_relaxing": {"cell_A": [[7.99, 0.0, 0.0], [0.0, 7.99, 0.0], [0.0, 0.0, 33.069]], "symbols": ["Si", "Ge", "Ge", "Ge", "Si", "Ge", "Ge", "Ge", "Ge", "Ge", "Ge", "Ge", "Si", "Ge", "Ge", "Ge", "Ge", "Ge", "Si", "Si", "Ge", "Ge", "Ge", "Ge", "Ge", "Ge", "Ge", "Ge", "Ge", "Ge", "Ge", "Ge", "Si", "Ge", "Ge", "Ge", "Ge", "Ge", "Ge", "Ge", "Ge", "Ge", "Si", "Si", "Ge", "Ge", "Ge", "Ge", "Si", "Si", "Si", "Si", "Si", "Si", "Si", "Si", "Si", "Si", "Si", "Si", "Si", "Si", "Si", "Si", "Si", "Si", "Si", "Si", "Si", "Si", "Sn", "Si", "Si", "Si", "Si", "Si", "Si", "Sn", "Si", "Sn", "Si", "Si", "Si", "Si", "Si", "Si", "Si", "Si", "Si", "Si", "Si", "Si", "Si", "Si", "Si", "Si"], "positions_A": [[7.976, 0.008, 0.657], [1.972, 0.005, 2.031], [2.014, 1.994, 3.479], [7.965, 1.998, 4.886], [7.989, 0.006, 6.262], [1.973, 0.009, 7.641], [1.983, 1.993, 9.076], [7.992, 1.968, 10.518], [7.971, 3.993, 0.665], [1.999, 3.994, 2.057], [1.987, 6.0, 3.459], [7.991, 5.994, 4.908], [7.988, 3.991, 6.262], [1.968, 3.986, 7.648], [1.986, 5.998, 9.069], [7.987, 6.02, 10.524], [4.008, 0.011, 0.637], [6.017, 0.036, 2.071], [5.978, 1.993, 3.493], [4.02, 1.994, 4.835], [3.999, 0.033, 6.242], [6.02, 0.005, 7.646], [6.008, 1.993, 9.077], [3.994, 1.995, 10.474], [4.011, 3.991, 0.646], [5.989, 3.964, 2.103], [6.002, 6.001, 3.469], [3.994, 5.999, 4.858], [3.999, 3.964, 6.241], [6.024, 3.991, 7.653], [6.004, 5.997, 9.071], [3.998, 5.993, 10.478], [7.987, 0.007, 11.917], [1.975, 0.003, 13.298], [2.022, 1.991, 14.745], [7.952, 1.998, 16.117], [7.988, 3.985, 11.917], [2.003, 3.989, 13.321], [1.993, 5.995, 14.726], [7.982, 5.986, 16.151], [3.998, 0.002, 11.899], [6.015, 0.029, 13.314], [5.971, 1.994, 14.726], [4.033, 1.991, 16.106], [3.998, 3.991, 11.896], [5.987, 3.963, 13.333], [5.998, 5.992, 14.711], [4.005, 5.993, 16.131], [-0.02, 7.997, 17.492], [2.009, 8.003, 18.745], [2.011, 1.963, 20.106], [0.028, 1.972, 21.427], [0.029, 7.991, 22.786], [1.974, 0.013, 24.195], [1.987, 1.993, 25.593], [0.139, 1.987, 27.075], [-0.01, 3.981, 17.509], [2.011, 3.974, 18.791], [2.008, 6.017, 20.055], [0.055, 6.005, 21.421], [0.141, 3.981, 22.688], [1.968, 3.976, 24.186], [1.882, 5.992, 25.478], [0.037, 6.024, 26.965], [4.017, 0.027, 17.459], [5.983, -0.001, 18.831], [5.982, 1.994, 20.164], [3.968, 1.972, 21.487], [3.97, 7.962, 22.838], [6.02, 7.907, 24.091], [5.985, 1.888, 25.698], [3.843, 1.984, 27.089], [4.008, 3.962, 17.465], [5.981, 3.987, 18.83], [5.983, 5.987, 20.164], [3.939, 6.004, 21.445], [3.849, 4.006, 22.743], [6.013, 4.081, 24.092], [6.124, 6.119, 25.579], [3.975, 6.015, 26.966], [0.058, 7.982, 28.372], [1.976, 7.984, 29.787], [1.964, 2.007, 31.067], [-0.008, 1.979, 32.396], [0.027, 4.019, 28.332], [1.97, 4.01, 29.744], [1.989, 5.99, 31.09], [-0.024, 6.017, 32.384], [3.941, 0.095, 28.477], [6.013, 0.024, 29.682], [6.025, 1.997, 31.034], [4.002, 2.005, 32.33], [3.966, 3.908, 28.443], [6.017, 3.977, 29.685], [5.997, 5.999, 31.001], [4.015, 5.992, 32.352]]}, "run_times": ["r²SCAN+rVV10 relaxation of the 32-atom cell in our DFT code, 2 runs (32 atoms): 14 to 24 s each on 16 vCPUs (Intel Xeon).", "HSE06 levels of the 32-atom cell in our DFT code, 2 runs (32 atoms): 15 to 27 s each on 16 vCPUs (AMD EPYC, Intel Xeon).", "r²SCAN+rVV10 relaxation of a random cell of 256 atoms in our DFT code, 8 runs (256 atoms): 90 to 268 s each on 32 vCPUs (AMD EPYC, Intel Xeon).", "HSE06 levels of a random cell of 256 atoms in our DFT code, 4 runs (256 atoms): 24 to 30 s each on one H100.", "HSE06 levels of a random cell of 256 atoms in our DFT code, 4 runs (256 atoms): 15 to 16 s each on one H200."]}